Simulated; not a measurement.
{"property": "capture of carriers at a defect's level", "host": "crystalline InGaZnO₄, with Ga and Zn ordered in rows", "formula": "InGaZnO4", "space_group": "P2/m", "defect": "N on a site of O next to Sn on a site of Ga", "symbol": "N_O–Sn_Ga", "level": "(+3/+2)", "lies_on": "site 3 of O's 4 kinds (2 Ga and 2 Zn at a mean 2.03 Å in the crystal)", "series": ["Capture at the levels of N_O–Sn_Ga in crystalline InGaZnO₄, with Ga and Zn ordered in rows", "Capture at the (+3/+2) level of N_O in crystalline InGaZnO₄, with Ga and Zn ordered in rows, alone and with a neighbouring defect", "Capture at the (+3/+2) level of Sn_Ga in crystalline InGaZnO₄, with Ga and Zn ordered in rows, alone and with a neighbouring defect"], "method": "Every value is calculated by DFT, and not measured, in our plane-wave PAW DFT code. Each is under its method's name: the screened hybrid HSE06; DD-r²SCAN, which is r²SCAN with a share of 1/ε∞ = 0.247 of unscreened exact exchange; the middle-range hybrid HISS; or plain r²SCAN, whose gap is too narrow. The cell has 168 sites, on r²SCAN's lattice, with one mean-value k-point and smooth cutoffs centred on 510 eV (HSE06 and HISS) and 540 eV (DD-r²SCAN and r²SCAN). Each charge's start came from a search of many sites, shapes and spins in r²SCAN and HSE06, on an earlier build. HSE06 relaxed those starts. To find two states that a downhill path joins, one charge's structure is then given the other charge and relaxed. Each method relaxed both states at those spins, and followed each along the line through the minima, with closed shells kept unpolarised. Lower electronic states were searched for at both minima's structures, and not at the other points. The points take a looser SCF tolerance than the default, which moved a test's energy by under 0.2 meV. Where the carrier leaves its orbital on the defect, the difference of the two curves is extended as a straight line. Levels have Kumagai and Oba's correction (Phys. Rev. B 89, 195205), and count from that method's own band edges. The ions beyond the cell are added, as a second vibration that a point charge displaces, to the relaxation energies, Huang–Rhys factors, light, barriers and cross-sections. Cross-sections follow Alkauskas, Yan and Van de Walle (Phys. Rev. B 90, 075202), on each method's anharmonic curves. All take HSE06's electron–phonon coupling with the bands within 26 meV of the edge, uncorrected for the cell's charge, and a point charge's Sommerfeld factor at HSE06's harmonic mean mass. That analysis is by our own code. There is no spin–orbit coupling, dispersion term, vibrational entropy or narrowing of the gap by vibrations.", "lab_check": {"result": "This kind missed most of the marks that were set before it was compared with measurements. Only its levels passed. The figures are HSE06's, mostly for Si, Ge and GaN, and no gate oxide or silicon nitride was checked.", "levels": "Passed in HSE06 and DD-r²SCAN, and missed in the other two. 55 of 57 were found, and missed by 0.13 eV on average (10% of the gap), and by up to 0.67. DD-r²SCAN's missed by 0.13, HISS's by 0.18 and r²SCAN's by 0.28. Differences within a host missed by 0.14 eV, which is 90% of their mean size, though those over 0.2 eV had the right sign in 93% of pairs. The only three in oxides (Ga₂O₃ and ZnO) were all about 0.4 eV too shallow (34 to 71% of their depth). HSE06's gaps of GaN and AlN are 8% too narrow, and the other hybrids' 5 to 16% too wide. Oxides' gaps may be further off.", "relaxation_energies": "Missed. 20 were too large by 0.17 eV on average (53% of the measured mean), as an offset and not a factor, and the other hybrids' were larger still. In GaN about 0.07 eV of that comes from how the measured ones are defined. Changes within a host were good to 28%, and those over 0.1 eV had the right sign in 96% of pairs. Ten phonon energies were 37% too low, largely as they leave out the ions beyond the cell.", "light": "Missed. All 16 energies were too low, by 0.45 eV on average (17%; DD-r²SCAN's missed by 12% and HISS's by 11%) and by up to 1.3 in ZnO, though changes over 0.2 eV within a host all had the right sign. Ten widths in GaN were within 11% on average, but their order was unreliable.", "cross_sections": "Missed badly. 30 of 44 got a value. The 16 that release under three times their relaxation energy were off by a median factor of 10, and by up to 10⁵. The other 14 were off by a median factor of about 6,000, and by up to 10¹⁰ or more, nearly all too low, as were all 7 at attractive centres.", "barriers": "Missed. The cross-sections' own had a value for only 11, which missed by 0.02 eV on average, or as much as their size. Of the 16 classical barriers on the curves, 8 were under 0.1 eV, and the rest were 0.12 to 2.3 eV. So a high barrier or a small cross-section here doesn't show that the real capture is slow."}, "known_error": "A random sample, of 69 levels of 25 defects, was repeated in HSE06 in a cell about twice as large, at one k-point. In gaps over 2 eV the levels moved by 0.3% of the gap on average, the relaxation energies by 1.5% of their mean and the barriers by 5% of theirs. In narrower gaps those were 1.3%, 7% and 27%, the last mostly in a few cases. Cross-sections typically moved under twofold, but at worst by over 10⁵ (in Ge). By the later, fuller set of those repeats, about one in nine distances between the minima, and one in seven Huang–Rhys factors, moved by 10% or more. Searching 26 crossings in all coordinates changed their barriers by about 20% of their mean, and lowered 5 by over 0.1 eV. In a small cell, VASP's HSE06 repeated 172 sums of the two relaxation energies to 0.3% of their mean in the wider gaps, and to 0.5% in the narrower. In one more it ended in another electronic state, and was 55% higher. A barrier that rests on an extended curve is rough. Searching 61 defects again, with three times the random moves, found a lower state at 7 of their 183 stable charges (4%).", "definitions": "Q is the mass-weighted distance along the straight line from the higher charge's minimum (x = 0) to the lower's (x = 1). A charge's relaxation energy is its energy at the other's structure above its own minimum. Its phonon energy is from the cell's curvature along Q about that minimum, and its Huang–Rhys factor counts the phonons in its relaxation. A barrier on the curves is the least classical energy at which the two states meet, with the carrier at its band's edge. Tunnelling or a crossing off the line can make a real activation energy far lower, and a repulsive centre's field adds to it. Marcus's is (released − λ)²/4λ, for the mean relaxation energy λ, where the two are within twofold. A capture is inverted if it releases more than the final charge's relaxation energy. Light's energies are vertical ones, between the level and that band's edge. They're given where they lie in the gap and both charges keep the carrier on the defect, and don't show that it glows. A width is at half height, for a Gaussian. It takes one vibration along the line for all those in the cell, and so is narrower than they would give wherever soft and stiff ones both take part. A cross-section is for direct capture by many phonons alone, into one final structure, and is the coefficient over √(3kT/m), with the density-of-states mass. It leaves out capture through excited or hydrogen-like states, other vibrations, Auger capture and light, so a real one can be far larger. The carrier is taken to be in its band, though many oxides trap holes by themselves. A host's atom between the sites, with an empty site beside it, has sometimes just swung aside by about 1 Å, with its bonds whole. A small v is a vacancy.", "notes_with_values_in_HSE06_unless_they_name_another_method": ["Some of these results are doubtful; see the notes after them."], "band_gap_eV": {"HSE06": 3.02, "DD-r²SCAN": 4.08, "HISS": 4.04, "r²SCAN": 1.79}, "level_above_valence_band_eV": {"HSE06": 0.58, "DD-r²SCAN": 1.19, "HISS": 1.2, "r²SCAN": -0.36}, "distance_between_the_minima_u½Å": {"HSE06": 3.2, "DD-r²SCAN": 3.33, "HISS": 3.54, "r²SCAN": 2.86}, "longest_move_of_an_atom_Å": {"HSE06": 0.25, "DD-r²SCAN": 0.26, "HISS": 0.28, "r²SCAN": 0.22}, "part_of_each_relaxation_energy_from_ions_beyond_the_cell_eV": 0.26, "states": [{"charge": 3, "net_spin_μB": 1, "structure_in_HSE06": "One O lies between the sites, with 1 N at 1.34 Å, 1 Zn at 2.02 Å and 1 In at 2.32 Å. One Sn lies on a 5-fold site of Ga, with 4 O at 1.96 to 2.12 Å and 1 N at 2.11 Å. One N lies 0.47 Å from a 4-fold site of O, with 1 O at 1.34 Å, 1 Ga at 2.00 Å, 1 Sn at 2.11 Å and 1 Zn at 2.31 Å. A 4-fold site of O is empty, 1.24 Å from the O, 3.91 Å from the Sn and 2.57 Å from the N.", "relaxation_is_a_rough_one_from_an_extended_curve_in": "r²SCAN", "relaxation_energy_eV": {"HSE06": 1.18, "DD-r²SCAN": 1.31, "HISS": 1.41, "r²SCAN": 0.88}, "phonon_energy_meV": {"HSE06": 28, "DD-r²SCAN": 28, "HISS": 27, "r²SCAN": 28}, "Huang_Rhys_factor": {"HSE06": 37.0, "DD-r²SCAN": 41.0, "HISS": 46.0, "r²SCAN": 26.0}}, {"charge": 2, "net_spin_μB": 0, "structure_in_HSE06": "One O lies between the sites, with 1 N at 1.49 Å, 1 Zn at 2.08 Å and 1 In at 2.11 Å. One Sn lies on a 5-fold site of Ga, with 4 O at 1.98 to 2.15 Å and 1 N at 2.07 Å. One N lies 0.52 Å from a 4-fold site of O, with 1 O at 1.49 Å, 1 Ga at 1.97 Å, 1 Zn at 2.00 Å and 1 Sn at 2.07 Å. A 4-fold site of O is empty, 1.04 Å from the O, 3.81 Å from the Sn and 2.48 Å from the N.", "relaxation_energy_eV": {"HSE06": 1.43, "DD-r²SCAN": 1.52, "HISS": 1.58, "r²SCAN": 1.19}, "phonon_energy_meV": {"HSE06": 34, "DD-r²SCAN": 34, "HISS": 33, "r²SCAN": 32}, "Huang_Rhys_factor": {"HSE06": 39.0, "DD-r²SCAN": 41.0, "HISS": 43.0, "r²SCAN": 33.0}}], "electron_capture": {"reaction": "N_O–Sn_Ga(+3) + e⁻ → N_O–Sn_Ga(+2)", "centre": "attractive", "energy_released_eV": {"HSE06": 2.44, "DD-r²SCAN": 2.9, "HISS": 2.85, "r²SCAN": 2.15}, "Marcus's_barrier_eV": {"HSE06": 0.24, "DD-r²SCAN": 0.39, "HISS": 0.31, "r²SCAN": 0.3}, "emitted_light_eV": {"HSE06": 1.01, "DD-r²SCAN": 1.37, "HISS": 1.27, "r²SCAN": 0.96}, "its_width_at_0_K_eV": {"HSE06": 0.54, "DD-r²SCAN": 0.55, "HISS": 0.54, "r²SCAN": 0.52}, "doubts_on_the_cross_section": "An attractive centre often captures much faster through its hydrogen-like states.", "direct_multiphonon_cross_section_at_300_K_cm²": {"HSE06": 3e-16, "DD-r²SCAN": 5.8e-18, "HISS": 2.2e-17, "r²SCAN": 2.8e-16}, "its_range_among_the_hybrids_in_decades": 1.7, "in_HSE06": {"coupling_eV_per_u½Å": 0.013, "coupling_taken_at": "N_O–Sn_Ga(+2)", "Sommerfeld_factor_at_300_K": 21.0, "coefficient_at_300_K_cm³_per_s": 7e-09, "cross_section_cm²": {"150 K": 1e-16, "450 K": 6.8e-16}, "its_activation_energy_near_300_K_eV": 0.05}}, "hole_capture": {"reaction": "N_O–Sn_Ga(+2) + h⁺ → N_O–Sn_Ga(+3)", "centre": "repulsive", "energy_released_eV": {"HSE06": 0.58, "DD-r²SCAN": 1.19, "HISS": 1.2, "r²SCAN": -0.36}, "barrier_on_the_curves_eV": {"DD-r²SCAN": 0.0, "HISS": 0.01}, "Marcus's_barrier_eV": {"HSE06": 0.1, "DD-r²SCAN": 0.01, "HISS": 0.01, "r²SCAN": 0.47}, "absorbed_light_that_frees_the_carrier_eV": {"HSE06": 2.01, "DD-r²SCAN": 2.71, "HISS": 2.77, "r²SCAN": 0.83}, "doubts_on_the_cross_section": "A point charge overstates the repulsion of so heavy or weakly screened a carrier.", "direct_multiphonon_cross_section_at_300_K_cm²": {"HSE06": 2.1e-22, "DD-r²SCAN": 8.1e-21, "HISS": 6.9e-21, "r²SCAN": "under 1e-24"}, "its_range_among_the_hybrids_in_decades": 1.6, "in_HSE06": {"coupling_eV_per_u½Å": 0.013, "coupling_taken_at": "N_O–Sn_Ga(+3)", "Sommerfeld_factor_at_300_K": 1.3e-06, "coefficient_at_300_K_cm³_per_s": 1.7e-15, "cross_section_cm²": {"150 K": "under 1e-24", "450 K": 3.1e-21}, "its_activation_energy_near_300_K_eV": 0.19}}, "agreement_between_methods": {"the_level_lies": {"in the gap's lower half": "HSE06, DD-r²SCAN and HISS", "outside the gap": "r²SCAN"}, "the_lower_barrier_on_the_curves_is": {"the hole's": "HSE06, DD-r²SCAN and HISS", "the electron's": "r²SCAN"}, "the_electron's_capture_is": {"inverted": "HSE06, DD-r²SCAN, HISS and r²SCAN"}, "the_hole's_capture_is": {"not inverted": "HSE06, DD-r²SCAN, HISS and r²SCAN"}, "range_of_λ_among_the_hybrids_as_percent_of_its_mean": 13}, "atoms_in_HSE06": {"orbital_that_takes_the_carrier": "By Löwdin's projections at x = 0.5 and one k-point, which can make like atoms differ, it has 49% on N1 (mostly p) and 25% on O1 (mostly p), and 1% on the half of the atoms that is furthest from the defect.", "bonds_and_near_distances_that_change_most_Å_from_+3_to_+2": ["Zn1–N1 2.311 → 1.998", "O1–In1 2.318 → 2.114", "O1–N1 1.336 → 1.494", "Ga3–O10 2.390 → 2.271", "Ga2–O9 2.377 → 2.277", "Ga1–O8 2.155 → 2.222"], "columns": "atom | place at x = 0, in Å from the defect's middle | move to x = 1, in Å | moments at x = 0 and 1, in μB | Bader charges likewise", "nearest_atoms": ["O1 | 0.20 0.61 -0.35 | 0.07 0.02 -0.24 | 0.27 0.00 | -0.75 -0.90", "Sn1 | -0.61 -1.88 0.85 | 0.00 0.12 -0.02 | 0.02 0.00 | 2.44 2.42", "N1 | -0.61 0.22 0.65 | 0.13 0.08 0.02 | 0.54 0.00 | -0.55 -0.94", "O2 | -2.31 -2.81 1.18 | 0.03 0.04 0.00 | 0.00 0.00 | -1.31 -1.31", "O3 | 1.09 -2.84 1.08 | -0.03 0.03 0.00 | 0.00 0.00 | -1.31 -1.32", "Ga1 | -2.37 1.17 0.80 | 0.10 -0.05 -0.05 | 0.02 0.00 | 1.95 1.93", "O4 | -0.67 -1.88 -1.16 | -0.01 -0.04 -0.01 | 0.01 0.00 | -1.31 -1.32", "Zn1 | 1.40 1.27 1.13 | -0.15 -0.08 0.03 | 0.04 0.00 | 1.33 1.33", "O5 | -0.66 -1.76 2.97 | 0.00 0.02 0.01 | 0.00 0.00 | -1.32 -1.33", "In1 | -0.76 0.05 -2.39 | 0.01 0.01 0.04 | 0.02 0.00 | 1.99 1.98", "In2 | 2.82 0.01 -2.24 | -0.05 0.01 0.04 | 0.00 0.00 | 1.94 1.95", "In3 | 1.03 3.15 -2.26 | -0.02 -0.05 0.05 | 0.00 0.00 | 1.94 1.95", "O6 | 2.59 1.96 -3.00 | -0.01 0.00 -0.01 | 0.00 0.00 | -1.28 -1.28", "O7 | -2.35 1.05 -1.15 | -0.05 0.02 -0.03 | 0.02 0.00 | -1.32 -1.33", "O8 | -2.21 1.00 2.94 | 0.02 -0.01 0.03 | 0.00 0.00 | -1.33 -1.32", "O9 | 1.14 3.10 1.10 | 0.01 -0.03 0.08 | 0.00 0.00 | -1.32 -1.33", "O10 | 2.85 0.11 1.11 | -0.02 0.02 0.09 | 0.00 0.00 | -1.32 -1.33", "O11 | 1.16 1.11 3.13 | 0.03 0.01 0.09 | 0.02 0.00 | -1.33 -1.34", "Ga2 | 1.10 3.04 3.48 | 0.02 0.00 -0.02 | 0.00 0.00 | 1.98 1.98", "Ga3 | 2.79 0.12 3.50 | 0.02 0.01 -0.03 | 0.00 0.00 | 1.98 1.98"]}, "curves_in_HSE06": {"columns": "x | Q in u½Å | the cell's energy in eV above its own minimum, of N_O–Sn_Ga(+3) | of N_O–Sn_Ga(+2). Brackets mark a point that the curve leaves out, as one charge's electrons are changing their state there or before it, and a dash one that wasn't obtained.", "points": ["-1.74 | -5.56 | 2.555 | –", "-1.24 | -3.97 | 1.379 | (4.390)", "-0.80 | -2.56 | 0.592 | (3.258)", "-0.38 | -1.23 | 0.139 | 2.108", "0.00 | 0.00 | 0.000 | 1.170", "0.25 | 0.80 | 0.059 | 0.684", "0.50 | 1.60 | 0.237 | 0.316", "0.75 | 2.40 | 0.529 | 0.082", "1.00 | 3.20 | 0.924 | 0.000", "1.33 | 4.26 | (1.359) | 0.159", "1.63 | 5.22 | – | 0.624", "1.92 | 6.16 | – | 1.429", "2.21 | 7.08 | – | 2.637"]}, "host_crystal": {"primitive_cell_Å": ["6.6346 0.0248 0.0275", "-1.6479 2.8543 0.0000", "1.6985 0.9806 8.6074"], "supercell_matrix": [[-2, -3, 1], [0, 3, -1], [-1, -3, -1]], "nearest_image_Å": 13.2, "means_over_directions_in_r²SCAN": {"optical_permittivity": 4.05, "static_permittivity": 11.9, "mean_longitudinal_optical_phonon_meV": 70}, "masses_of_one_band_and_valley_in_HSE06": {"electron": {"density_of_states": 0.25, "harmonic_mean": 0.25}, "hole": {"density_of_states": 2.1, "harmonic_mean": 1.7}}}, "notes_on_the_results": {"notes_with_values_in_HSE06_unless_they_name_another_method": ["N_O–Sn_Ga(+2) is never the lowest charge (a negative U), by at least 0.09 eV: +3 and +1 are equal at 0.49 eV from the valence band's edge.", "In the search for starts this pair at +3 and +2 lay above its separated parts at every Fermi level, so there it isn't bound, and would last only while they can't move.", "In r²SCAN the level lies outside the gap, so one of the two charges would give up its carrier to a band."]}, "run_times": ["HSE06 relaxation and search for lower electronic states in our DFT code, 3 runs (168 atoms): 25 to 38 s each on one H100.", "HSE06 in our DFT code: both charges' relaxations, the points of both curves, and the searches for lower electronic states (168 atoms): 206 s on one H100.", "HSE06 relaxation of the perfect supercell, and band edges in the primitive cell, in our DFT code (168 atoms): 20 s on one H200.", "HSE06 electron–phonon couplings with the band edges in our DFT code (168 atoms): 172 s on one H100.", "DD-r²SCAN in our DFT code: both charges' relaxations, the points of both curves, and the searches for lower electronic states (168 atoms): 259 s on one H100.", "DD-r²SCAN relaxation of the perfect supercell, and band edges in the primitive cell, in our DFT code (168 atoms): 27 s on one H200.", "HISS in our DFT code: both charges' relaxations, the points of both curves, and the searches for lower electronic states (168 atoms): 331 s on one H100.", "HISS relaxation of the perfect supercell, and band edges in the primitive cell, in our DFT code (168 atoms): 41 s on one H200.", "r²SCAN in our DFT code: both charges' relaxations, the points of both curves, and the searches for lower electronic states (168 atoms): 1,416 s on 32 vCPUs (AMD EPYC 9755).", "r²SCAN relaxation of the perfect supercell, and band edges in the primitive cell, in our DFT code (168 atoms): 18 s on 32 vCPUs (AMD EPYC)."]}